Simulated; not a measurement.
{"formula": "Y(SeO3)F", "space_group": "P2_1/c", "property": "lattice thermal conductivity", "of": {"temperature_K": 300}, "method": {"name": "the phonons' Boltzmann equation with three-phonon, four-phonon and isotope scattering, and wave-like tunnelling between branches, on forces from r²SCAN", "program": "The DFT code, phono3py 4.13 and FourPhonon 1.3, with our own scripts for the force constants", "known_error": "In our test of r²SCAN near 300 K on 44 crystals that are bonded in three dimensions, it lay typically 13% above single crystals' measured values and 50% above polycrystals', and one in ten was off by a factor of 2."}, "notes": ["The crystal is taken as perfectly ordered, and any mixing of its elements on one kind of site, as in a solid solution, would usually lower the conductivity, and greatly if their masses differ widely.", "The conductivity is a mean over directions, for the perfect lattice as it is at 0 K, whether or not that survives to this temperature.", "The force constants were fitted to the forces in 70 randomly displaced supercells, with Born charges found by perturbation theory with r²SCAN.", "The strongest bonds set the cubic forces' share, which says little of a loosely held atom.", "The carriers' medians are weighted by the heat that each mode carries, and that of the free path needn't be the product of the other two. These medians follow whichever modes still carry the heat, so more scattering can raise them.", "Branches are counted from the lowest at each wavevector.", "The phonons' mesh has 245 wavevectors, and a listed mode's share of the heat is that of all its equivalent wavevectors together. The modes nearest Γ also stand for the longer waves that the mesh misses, so their shares, and those of the lowest frequencies, depend on the mesh.", "Tunnelling between branches is in the conductivity, and is left out of the shares of the heat and of the medians.", "The grains' walls are taken to scatter every phonon. The values by axis within one grain have the bulk crystal's tunnelling.", "An element's sites are numbered in the order in which the structure lists them.", "Wavevectors q are in the reciprocal axes of the conventional cell.", "The remaining notes are on the crystal's structure and ground state.", "The gap in r²SCAN is typically 20 to 30% too narrow, by our tests."], "structure": {"cell": {"a": 6.589, "b": 6.911, "c": 7.193, "beta": 98.97}, "sites": [["Y", "4e", 0.1407, 0.1399, 0.324], ["Se", "4e", 0.3522, 0.6181, 0.2893], ["O", "4e", 0.1761, 0.032, 0.6495], ["O", "4e", 0.1781, 0.6957, 0.7804], ["O", "4e", 0.488, 0.1848, 0.3602], ["F", "4e", 0.166, 0.1167, 0.0241]], "relaxed_in": "r²SCAN", "starting_structure": "a calculated one from the Materials Project"}, "values": {"conductivity_W_per_m_K": 2.9, "conductivity_by_axis_W_per_m_K": {"a": 3.4, "b": 2.8, "c": 2.7}, "principal_conductivities_W_per_m_K": [2.5, 2.8, 3.5], "isotopically_pure_conductivity_W_per_m_K": 2.9, "conductivity_in_100_nm_grains_W_per_m_K": 2.3, "conductivity_by_axis_within_one_100_nm_grain_W_per_m_K": {"a": 2.6, "b": 2.2, "c": 2.1}, "frequency_below_which_heat_is_carried_in_100_nm_grains_cm-1": {"50%": 63, "90%": 215}, "percent_of_heat_by_the_lowest_three_branches_in_100_nm_grains": 63, "lattice_thermal_diffusivity_mm2_per_s": 1.2, "isochoric_heat_capacity_MJ_per_m3_K": 2.42, "heat_carriers": {"median_free_path_nm": 22, "median_speed_km_per_s": 2.6, "median_lifetime_ps": 6.5, "percent_of_heat_capacity_that_carries_half_the_heat": 0.79}, "frequency_below_which_heat_is_carried_cm-1": {"50%": 57, "90%": 171}, "percent_of_heat_by_frequency_cm-1": {"0 to 50": 39, "50 to 100": 39, "100 to 150": 9, "150 to 200": 5, "200 to 250": 2, "250 to 300": 1, "300 to 350": 1, "over 350": 5}, "percent_of_heat_by_branch": {"1": 28, "2": 23, "3": 21, "4": 3, "5": 2, "6": 2, "7 to 72": 21}, "modes_that_carry_the_most_heat": [{"branch": 3, "at": "q = (1/7, 1/7, 0)", "equivalent_wavevectors": 4, "frequency_cm-1": 53, "speed_km_per_s": 5.2, "lifetime_ps": 11, "percent_of_heat": 3.5}, {"branch": 3, "at": "q = (1/7, 0, 0)", "equivalent_wavevectors": 2, "frequency_cm-1": 46, "speed_km_per_s": 5.9, "lifetime_ps": 15, "percent_of_heat": 3.4}, {"branch": 1, "at": "q = (0, 1/7, 0)", "equivalent_wavevectors": 2, "frequency_cm-1": 19, "speed_km_per_s": 2.8, "lifetime_ps": 64, "percent_of_heat": 3.1}, {"branch": 2, "at": "q = (1/7, 0, 0)", "equivalent_wavevectors": 2, "frequency_cm-1": 22, "speed_km_per_s": 2.8, "lifetime_ps": 46, "percent_of_heat": 2.5}, {"branch": 1, "at": "q = (0, 0, 1/5)", "equivalent_wavevectors": 2, "frequency_cm-1": 23, "speed_km_per_s": 2.3, "lifetime_ps": 49, "percent_of_heat": 2.4}, {"branch": 1, "at": "q = (0, 1/7, 1/5)", "equivalent_wavevectors": 4, "frequency_cm-1": 29, "speed_km_per_s": 2.5, "lifetime_ps": 27, "percent_of_heat": 2.3}, {"branch": 1, "at": "q = (1/7, 0, 0)", "equivalent_wavevectors": 2, "frequency_cm-1": 18, "speed_km_per_s": 2.4, "lifetime_ps": 57, "percent_of_heat": 2.2}, {"branch": 3, "at": "q = (1/7, 0, −1/5)", "equivalent_wavevectors": 2, "frequency_cm-1": 58, "speed_km_per_s": 5.0, "lifetime_ps": 11, "percent_of_heat": 2.1}], "heat_capacity_weighted_anharmonic_linewidth_percent_of_frequency": 2.2, "cubic_forces_at_classical_thermal_displacements_percent_of_harmonic": 15, "four_phonon_percent_of_heat_carrying_phonons_scattering": 7, "tunnelling_percent_of_conductivity": 12}, "ground_state": {"method": "r²SCAN", "program": "dft", "energy_above_hull_meV_per_atom": 3, "magnetic_order": "none"}, "notes_on_the_results": {"notes": ["The direction of the lowest principal value lies 17° from the normal to a and b.", "The conductivity would be 7% higher without four-phonon scattering, and unchanged in the relaxation-time approximation.", "Our own correction for the longest sound waves, which phono3py's mesh samples poorly, gives 14% of the conductivity.", "Tunnelling isn't calculated again for the mean values without four-phonon scattering, with one isotope of each element and in grains, but is held at 0.35 W/(m K).", "By the fitted force constants, the lowest optical mode at Γ is 68 cm⁻¹, moving the atoms mostly along a, with 43% of its kinetic energy on Se, 36% on Y and 18% on O; and the lowest mode of the waves that double the cell, at q = (1/2, 0, 0), is 49 cm⁻¹, moving the atoms mostly along b, with 44% of its kinetic energy on Y, 25% on Se, 17% on O (11% on O2) and 14% on F.", "A separate calculation of its harmonic spectrum, by frozen waves, found no imaginary mode at its own wavevectors."]}, "run_times": {"this_property": ["Drawing of randomly displaced supercells: 2 s on 4 vCPUs (AMD EPYC).", "r²SCAN single point, 74 runs: from 9 s (72 atoms, 4 k-points) to 40 s (120 atoms, 2×2×2 k-mesh) on 16 vCPUs (AMD EPYC), summing to 22 min.", "r²SCAN DFPT permittivity and Born charges with their ground state (24 atoms, 36 k-points, further k-points of its own for the field's response): 17 s on 16 vCPUs (AMD EPYC).", "phono3py and FourPhonon, phonon Boltzmann transport with three-phonon scattering and randomly sampled four-phonon processes, after a fit of force constants to given forces (24 atoms, 245 three-phonon q-points): 6.3 min on 16 vCPUs (Intel Xeon).", "Together these used 7.7 vCPU-hours."]}}